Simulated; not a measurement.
{"formula": "Ca2BiScO6", "space_group": "P2_1/c", "property": "vacancy", "of": {"defect": "Bi vacancy", "charge": 0}, "method": {"name": "r²SCAN supercell, relaxed in a fixed cell", "program": "dft", "known_error": "In 25 pure metals the vacancy's energy was 0.3 eV from the measured one on average and up to 1.1 eV off, and five vacancies other than O's in compounds with a gap were 0.2 to 1.1 eV too low; no alloy or metallic compound was checked, and of magnetic compounds only two oxides, whose O vacancies were 0.3 and 0.9 eV too high."}, "notes": ["It is in a supercell of 80 atoms that repeats every 11.1 Å.", "In the compound the chemical potential of Bi is at most its element's, and wherever it is lower, the vacancy costs less by as much.", "Only the neutral defect was calculated, though in a crystal with a gap a charged one may cost less.", "The values leave out spin–orbit coupling.", "The remaining notes are on the crystal's structure and ground state.", "The gap in r²SCAN is typically 20 to 30% too narrow, by our tests."], "caution": "Some of these results are doubtful; see the notes after them.", "structure": {"cell": {"a": 5.57, "b": 5.769, "c": 9.739, "beta": 124.76}, "sites": [["Ca", "4e", 0.2655, 0.0553, 0.7502], ["Bi", "2a", 0, 0, 0], ["Sc", "2d", 0.5, 0, 0.5], ["O", "4e", 0.1396, 0.0437, 0.2495], ["O", "4e", 0.2542, 0.7001, 0.0583], ["O", "4e", 0.3605, 0.2, 0.0573]], "relaxed_in": "r²SCAN", "starting_structure": "a calculated one from the Alexandria database"}, "values": {"formation_energy_with_its_atom_put_in_its_element_eV": 8.87, "the_same_with_no_atom_moved_eV": 11.55, "element_as": "rhombohedral Bi (space group R-3m)", "change_of_net_moment_muB": 1.0}, "ground_state": {"method": "r²SCAN", "program": "dft", "energy_above_hull_meV_per_atom": 0, "magnetic_order": "none"}, "notes_on_the_results": {"notes": ["Relaxing moves the nearest atoms: 6 O by between 0.87 Å inwards and 0.19 Å outwards. That counts only the distance from the site, and the whole move is up to 1.81 Å. The distances that shorten by 0.4 Å or more, to under 3.6 Å, are 2 Ca–O from 2.86 to 2.40 Å, 2 O–O from 3.01 to 1.36 Å, 1 Ca–O from 3.36 to 2.75 Å, 1 Ca–O from 4.47 to 2.98 Å, 1 Ca–O from 4.67 to 3.30 Å, 2 O–Sc from 4.08 to 3.37 Å and 4 more, which may include new bonds.", "The crystal's gap in r²SCAN is 2.69 eV, and the vacancy leaves 6.0 electrons in it, about 0.5 eV above the valence band, and 1.0 empty states in it, about 1.0 eV above the valence band. Further filled levels lie up to about 0.3 eV above the valence band.", "Many real oxides, nitrides and halides trap a hole on one or two anions beside a cation's vacancy, and a functional without exact exchange tends to spread it. So such a vacancy's empty levels may lie much deeper in the gap, and nothing here shows that it is a shallow acceptor.", "A learned potential (PET-OMat) gave DFT its first guess. It also pushed the atoms around this vacancy to look for other minima, and the lowest that it reached in that way led DFT to the form that counts. Such a search can miss a still lower one. Seven further starting structures for DFT had a new bond between two of the vacancy's anions, or one anion moved into the empty site. Those gave no clearly lower form. Also relaxed: the same site from a starting structure with bonded anions, 0.06 eV higher (its largest move is O's 1.87 Å, its shortest new contact is O–O at 1.34 Å and its highest filled level lies about 0.6 eV above the valence band); the same site from a starting structure with bonded anions, 0.10 eV higher (its largest move is O's 1.78 Å, its shortest new contact is O–O at 1.35 Å and its highest filled level lies about 0.6 eV above the valence band); the same site from a starting structure with an anion in the empty site, 0.26 eV higher (its largest move is O's 1.83 Å, its shortest new contact is O–O at 1.37 Å and its highest filled level lies about 0.7 eV above the valence band); the same site from a starting structure with bonded anions, 0.29 eV higher; the same site from a starting structure with bonded anions, 0.37 eV higher; the same site from the undistorted crystal, 1.85 eV higher."]}, "run_times": {"this_property": ["The learned potential PET-OMat, relaxations of a supercell with a vacancy (79 atoms, 1 defect position): 70 s on 16 vCPUs (AMD EPYC).", "r²SCAN relaxation in a fixed cell, 19 runs (6 k-points): from 24 s (79 atoms, 7 steps) to 2.2 min (79 atoms, spin-polarised, 10 steps) on 16 vCPUs, summing to 22 min.", "r²SCAN single point, 22 runs (79 atoms, spin-polarised): from 27 s (6 k-points) to 80 s (16 k-points) on 16 vCPUs, summing to 16 min.", "r²SCAN single point, 2 runs (20 atoms): 14 s (24 k-points) and 17 s (64 k-points) on 4 vCPUs.", "Together these used 11 vCPU-hours.", "Its runs, timed or not, include those on the perfect crystal, but not any shared ones behind its element's energy."]}}